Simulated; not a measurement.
{"fragment": "H2O2", "formula": "H2O2", "covered_by": "acac*, 5 in the cell, or 3.1 a nm²", "abbreviations": {"acac": "acetylacetonate, C5H7O2"}, "face": "Ir(111)", "about": "Part of a network of reactions for the thermal atomic layer deposition of Ir on itself. The slab was cut from the crystal at rev-vdW-DF2's lattice (a = 3.859 Å), and is 11.1 Å thick, with its lowest 67% of atoms held. In rev-vdW-DF2's tests of this slab with Cl, CO and an adatom, a finer k-mesh than the energies' moved an energy of adsorption by up to 0.02 eV (1.0%), a wider cell (where the site was the same) by 0.05 eV (2.3%), and more held layers by 0.06 eV (2.9%), where the percentages are of those energies' mean size.", "method": "Plane-wave PAW DFT in our DFT code. rev-vdW-DF2 made the structures and vibrations, from starts that learned potentials proposed, and r²SCAN+rVV10, optB88-vdW and RPBE are single points on those structures. optB88-vdW is close kin to rev-vdW-DF2, so their agreement shows little. RPBE has no dispersion, so it binds large fragments too weakly, to the slab and to each other. A star marks what is adsorbed. Energies are electronic, with no zero-point energy unless they say so. PET-MAD ran with D3 dispersion. The slab is Ir150, with its lowest 100 atoms held, in a cell of 1.61 nm² by 30 Å, with a dipole correction. Its k-mesh is 2×2 shifted for structures and 3×3 shifted for energies, which are extrapolated from a Gaussian smearing of 0.2 eV. Each energy had a search for lower electronic states. rev-vdW-DF2's also tested for a magnet, and the other methods have spin only where it found one. In a bond or a structure the slab's atoms are marked (s) and the layer's (l), and z is from the slab's highest atom under the layer alone. Atoms count as bonded within 1.22 times the sum of their covalent radii plus 0.1 Å, and hollows of different stacking aren't told apart. Wavenumbers are with the slab held still, so by the reduced mass the stretch of a bond to one of its atoms is too low, by up to about half where that atom is much the lighter. The layer is held still too, so the stretch of a heavy atom's bond to one of its light atoms can be several times too low. The layer's copies are spectators, and whatever the equation names is added to them. Every structure has that same count, which stay whole on the slab but are arranged anew, and its energy is taken against the layer alone, as its own search arranged it, which needn't be the lowest way. What is added can squeeze the spectators into the rest of a small cell, which can cost more than on a wide face at this coverage. Only a metal atom that is added, bare or in a complex, may bond to spectators, and not if one of its ligands is their like. Any other bond to one counts as another species, and so as another step. Whether such a layer would form, or last at a process's temperature, isn't tested here.", "the_layer_alone_in_rev-vdW-DF2": {"copies_by_their_bonds": {"C to 1 Ir; O to 1 Ir (×2)": 3, "C to 1 Ir (×2); O to 1 Ir (×2)": 2}}, "known_errors": ["Against 9 binding energies of H, O and small molecules on Ru, Rh and Ir, derived from measurements, the mean absolute error was 0.33 eV (29% of the mean size) in rev-vdW-DF2, 0.49 (43%) in r²SCAN+rVV10, 0.33 (29%) in optB88-vdW and 0.29 (25%) in RPBE. In rev-vdW-DF2, all of them were too strong. RPBE's error is mostly that of NH₃ and two alkanes, which it binds too weakly or not at all. In rev-vdW-DF2, 7 differences between them of over 0.2 eV (0.61 on average) were 25% off, and 100% had the right sign. So rev-vdW-DF2 missed our pass mark (0.2 eV and 25%, with differences under 50% off and 85% right in sign). Trends between faces are barely tested. No measured case had a halogen, a precursor or a large ligand, or was on Mo or a compound.", "That check is of clean faces. Among spectators only two values were checked, water's binding among O on Ru and CO's barrier to burning among O on Rh (with 0.44 of a layer, against the measured 0.5), and the mean absolute error was 0.18 eV (20% of the mean size) in rev-vdW-DF2, 0.33 (37%) in r²SCAN+rVV10, 0.18 (21%) in optB88-vdW and 0.27 (30%) in RPBE. These are too few for a pass.", "A lower arrangement may exist. A fragment that is no step's reactant has seldom had such a start.", "Of 161 random states and tops on covered faces, a search twice as long from another seed found one lower by over 0.1 eV for 29 (18%), by 1.12 eV at most, and only a higher one for 25. It found one for 1 of the 2 that had none.", "In 14 random cases with no spin in the narrower cells, VASP's r²SCAN+rVV10 gave the saddles' heights over their two ends within 0.008 eV of this program's on average (1.0% of their mean size), and 0.04 eV at worst."], "search": "The learned potential PET-MAD relaxed 69 starts, and then 32 changes to the lowest. Some were set aside, as it broke up (2 starts); it bonded to a spectator (1 start); two spectators came within bonding distance (1 start). Another learned potential relaxed the lowest again. DFT relaxed 4 of the proposed structures.", "reaction": "H2O2(g) → H2O2*", "its_energy_eV": {"covered": {"rev-vdW-DF2": -0.45, "r²SCAN+rVV10": -0.57, "optB88-vdW": -0.52, "RPBE": 0.05, "range": "0.62 eV, 156% of their mean size (0.12 eV without RPBE)", "signs": "differ, but only by RPBE's"}, "clean": {"rev-vdW-DF2": -0.66, "r²SCAN+rVV10": -0.84, "optB88-vdW": -0.66, "RPBE": -0.08}}, "rise_from_the_clean_face_eV": {"rev-vdW-DF2": 0.21, "r²SCAN+rVV10": 0.27, "optB88-vdW": 0.15, "RPBE": 0.12, "range": "0.15 eV, 80% of their mean size (0.12 eV without RPBE)", "signs": "agree"}, "in_rev-vdW-DF2": {"bonded": "it lies clear of the slab", "bonded_on_the_clean_face": "O to 1 Ir", "bonds_to_the_slab_Å": "none, and the nearest contact is 3.94 Å", "own_bonds_Å": {"O1–H2": 0.99, "O1–O3": 1.46, "O3–H4": 0.98}, "bader_charge_e": -0.04, "bader_charges_e": {"O1": -0.59, "H2": 0.57, "O3": -0.57, "H4": 0.54}, "work_function_eV": {"the_layer_alone": 3.24, "with_it": 3.55}, "wavenumbers_cm-1": "68 70 102 122 184 315 704 891 1327 1429 3273 3562", "to_the_nearest_spectators_Å": ["H2–O(l) 1.83", "H2–H(l) 1.99", "O1–H(l) 2.51"], "structure_Å": "O1 0.00 0.00 4.75; H2 -0.20 0.08 3.78; O3 -1.06 -0.92 5.16; H4 -0.62 -1.78 5.02; O(l) -0.90 0.01 2.09; H(l) 1.24 -0.12 2.41; H(l) 1.68 1.74 4.08"}, "notes": ["Some of the clean face's values are from a cell of another width.", "H2O2* is bound differently on the clean face (O to 1 Ir), so the two faces' values are of unlike states."], "run_times": ["a search for a fragment's layers with the learned potential PET-MAD (276 atoms): 7,503 s on 16 vCPUs (AMD EPYC).", "anneals by molecular dynamics, and relaxations with a learned potential, and not DFT (220 atoms): 168 s on one shared H100.", "relaxations with a learned potential, and not DFT, 2 runs (220 to 224 atoms): 3 to 5 s each on one shared H100.", "rev-vdW-DF2 relaxation of a slab in our DFT code, 9 runs (220 to 224 atoms): 433 to 4,338 s each on 16 vCPUs (AMD EPYC, Intel Xeon).", "a run of our DFT code that needed more memory (220 atoms): 724 s on 32 vCPUs (AMD EPYC).", "rev-vdW-DF2 single point on a slab in our DFT code, with a search for lower electronic states (220 atoms): 925 s on 60 vCPUs (Intel Xeon).", "a search for a fragment's poses with the learned potential PET-MAD (154 atoms): 381 s on 16 vCPUs (AMD EPYC).", "a search for a fragment's poses among spectators with the learned potential PET-MAD (224 atoms): 1,708 s on 16 vCPUs (Intel Xeon).", "rev-vdW-DF2 single point on a slab in our DFT code, with a search for lower electronic states, 2 runs (220 to 224 atoms): 847 to 3,268 s each on 32 vCPUs (AMD EPYC, Intel Xeon).", "r²SCAN+rVV10 single point on a slab in our DFT code, with a search for lower electronic states, 2 runs (220 to 224 atoms): 409 to 532 s each on 32 vCPUs (AMD EPYC).", "optB88-vdW single point on a slab in our DFT code, with a search for lower electronic states, 2 runs (220 to 224 atoms): 171 to 193 s each on 32 vCPUs (AMD EPYC, Intel Xeon).", "RPBE single point on a slab in our DFT code, with a search for lower electronic states, 2 runs (220 to 224 atoms): 128 to 165 s each on 32 vCPUs (AMD EPYC).", "rev-vdW-DF2 single point on a slab in our DFT code, with a search for lower electronic states (220 atoms): 176 s on 16 vCPUs (AMD EPYC).", "rev-vdW-DF2 force constants of an adsorbate by finite differences in our DFT code (224 atoms): 2,608 s on 16 vCPUs (Intel Xeon)."]}